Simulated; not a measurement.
{"material": "amorphous SiO₂/largely crystalline HfO₂ with an oxide layer of 50% Ga and 50% Sn, at 3.6×10¹⁴ cations/cm²", "family": "thinner and thicker dipole layers between amorphous silica and largely crystalline hafnia", "design": {"dopant": "Sn", "codopant": "Ga", "share": 50, "cations": 4}, "added_cations_1e14_per_cm2": {"Ga": 1.81, "Sn": 1.81}, "method": "Learned potentials made this structure. NEP89 quenched the two films, and PET-MAD relaxed them, and then, with every mass set to 25 u, melted the middle of the stack at 5000 K, held it at 3200 K for 4.5 ps, cooled it to 1400 K in 9 ps and then to 100 K, and relaxed it. r²SCAN at 500 eV (PAW, Γ point, dipole correction) then relaxed it for up to 12 steps, towards 0.12 eV/Å. Atoms tagged 0 stayed where the potentials put them, and those tagged 2 moved as one body. The undoped stacks' and crystalline oxides' values were calculated beforehand in the DFT code, with the same PAW files. A threshold shift is the vacuum step of a blank, which is the same stack with a layer of HfO₂, less this stack's. The blank's layer has as many cations as this one. What HSE06 adds to the blank is taken from a blank with eight. No cell was tested for whether bonds still join the silica to the hafnia.", "check_against_measurements": "At this dose the method failed its check. With La, Al and Y, mean shifts from the blank were 0.165 V off, where predicting no shift gives 0.166, though the three came out in the measured order. From the stack with no layer, which wasn't the check's zero, they were 0.05 V off. The measured values were interpolated or scaled from other doses, and the other elements and quantities are unchecked at this one. No measured shift was compared for Ga. No measured shift was compared for Sn.", "limits": "There is no silicon channel, gate metal or fixed charge, and the layer was put at the interface by hand. The potentials have no explicit long-range electrostatics. PET-MAD's energies favour large dipoles more than r²SCAN's do, so it probably exaggerates differences between layers. The slab's free faces can set its gap. The melt's height is fixed by an assumed volume for each oxide, which the added thickness mostly repeats.", "note": "This is one small glass. Its step scatters from glass to glass by 0.6 to 1.2 V, depending on the layer, so only the mean of many is a prediction. A state's shares are as the DFT code divides it among the atoms, and another division would give other shares.", "zero_of_the_shifts": "The blank only adds HfO₂ to HfO₂, which should shift nothing, yet its vacuum step lies 0.21 ± 0.05 V from that of the stack with no layer, for an unknown cause. So the zero of these shifts is unsure by about that much, and those from the blank were mostly more negative than the measured ones.", "threshold_shift_of_all_cells_V": {"mean": 0.028, "standard_error": 0.079, "cells": 119, "mean_from_the_stack_with_no_layer": 0.277}, "r2SCAN": {"vacuum_step_hafnia_less_silica_eV": -0.216, "slab_gap_eV": 2.461, "highest_filled_state_shares": {"O": 0.96, "Si": 0.0, "Hf": 0.04, "Ga": 0.0, "Sn": 0.0}, "lowest_empty_state_shares": {"O": 0.56, "Si": 0.01, "Hf": 0.06, "Ga": 0.03, "Sn": 0.35}, "threshold_shift_V": -1.622, "largest_force_left_eV_per_angstrom": 0.06, "dopants": {"Ga": {"effective_coordination_number": 3.73, "oxygen_bond_angstrom": 1.838, "share_of_its_oxygens_on_Si": 0.62, "share_of_its_oxygens_on_Hf": 0.5}, "Sn": {"effective_coordination_number": 4.49, "oxygen_bond_angstrom": 2.011, "share_of_its_oxygens_on_Si": 0.12, "share_of_its_oxygens_on_Hf": 0.75}}, "Si_O_Si_bridges": 43, "oxygens_on_one_Si": 10, "O_O_bonds": 0}, "structure_from_the_learned_potentials": {"cell_angstrom": [10.5, 10.5, 28.0], "elements": "O Si Si O O Si Si O O Si O O O O O O Si Si O O O O O Si O O O O O Si O O Si Si Si O O O O O Si O Si O O Si O Si O O O O O O Si Si Si O Si O Si O O O O O Si Si Si O O O O O O O Hf O O Hf Hf O Hf O Hf O O Hf O O O Hf O O Hf O Hf O O Hf O O O O Hf O O O Hf Hf O O O Hf O Hf O Hf O O O Hf O Hf O Hf O O O Hf O O Hf O O Hf O Hf O O O Hf O O O O O O O Ga O O Ga Sn Sn", "tags": "01110110100100100000110011110000010110001101001101000110001101001101100012212112121121211212222111121122221221122221211121122112121112212211212211111111111", "positions_angstrom": [[3.617, 1.126, 7.469], [10.36, 3.069, 10.669], [7.502, 2.205, 11.101], [7.936, 0.893, 10.233], [2.63, 7.328, 5.642], [6.506, 8.586, 12.131], [2.449, 1.916, 11.521], [6.095, 4.151, 5.879], [6.718, 7.064, 12.762], [1.507, 3.139, 6.265], [9.418, 0.23, 6.096], [2.058, 8.236, 10.128], [2.141, 4.634, 6.026], [0.182, 6.115, 6.088], [6.271, 2.891, 10.257], [10.441, 2.784, 5.932], [6.279, 2.517, 6.069], [1.749, 6.162, 6.418], [7.219, 9.412, 6.948], [8.988, 1.961, 8.019], [5.15, 8.483, 11.245], [8.829, 3.147, 11.134], [2.459, 2.173, 5.368], [8.832, 9.543, 7.048], [1.528, 3.391, 14.293], [1.676, 8.354, 13.005], [6.558, 9.373, 13.521], [10.306, 9.73, 11.855], [9.32, 8.074, 6.652], [2.61, 7.685, 8.738], [4.846, 8.746, 6.409], [6.202, 2.205, 7.668], [6.778, 5.261, 6.87], [8.08, 2.342, 14.07], [9.443, 6.507, 7.024], [10.482, 1.612, 9.93], [3.97, 4.388, 14.695], [1.699, 2.822, 7.86], [9.465, 6.393, 8.655], [7.808, 2.2, 5.618], [9.371, 8.399, 11.883], [5.77, 6.048, 10.598], [3.26, 8.761, 6.185], [10.246, 7.17, 11.066], [5.09, 1.649, 5.353], [9.194, 1.832, 6.394], [2.829, 1.648, 9.974], [1.112, 9.891, 12.838], [9.324, 9.931, 8.547], [8.229, 5.677, 11.029], [3.969, 6.852, 9.051], [2.619, 8.9, 7.663], [6.53, 4.688, 8.369], [7.909, 8.714, 11.25], [6.796, 5.715, 11.801], [3.077, 2.262, 8.496], [6.088, 8.315, 7.315], [6.265, 6.781, 6.825], [9.568, 5.898, 10.171], [1.135, 2.936, 11.671], [3.602, 1.123, 5.838], [3.558, 2.787, 12.287], [8.343, 5.433, 6.525], [1.749, 6.509, 8.026], [7.363, 1.841, 12.662], [9.253, 7.856, 13.395], [5.746, 3.326, 8.746], [9.192, 0.902, 9.215], [5.178, 7.405, 9.974], [5.972, 8.356, 8.948], [3.092, 10.142, 5.335], [4.138, 3.494, 8.596], [1.333, 2.653, 18.964], [0.183, 7.845, 20.641], [0.231, 9.596, 22.596], [6.806, 2.734, 14.997], [1.597, 9.594, 21.121], [1.676, 9.45, 18.98], [7.402, 6.057, 15.061], [6.846, 2.588, 21.14], [2.514, 7.743, 18.193], [5.435, 0.843, 20.651], [10.427, 4.684, 14.957], [0.737, 9.999, 14.423], [9.438, 4.339, 22.232], [9.145, 4.583, 17.819], [8.29, 9.592, 22.661], [7.519, 8.031, 14.723], [8.749, 7.738, 18.113], [7.957, 4.338, 20.853], [1.002, 5.988, 13.936], [6.846, 6.089, 21.139], [3.033, 9.593, 22.656], [8.292, 6.092, 22.661], [1.597, 2.594, 21.119], [6.725, 9.566, 19.047], [5.673, 7.831, 18.465], [3.665, 1.003, 18.009], [6.69, 8.016, 16.626], [6.849, 9.59, 21.135], [9.791, 6.37, 15.854], [10.178, 0.215, 17.388], [5.476, 2.588, 22.612], [5.43, 4.337, 20.653], [1.596, 6.095, 21.121], [2.712, 7.845, 20.837], [9.072, 8.943, 15.647], [7.96, 7.84, 20.848], [9.436, 7.841, 22.231], [8.055, 6.116, 17.214], [3.864, 3.603, 17.439], [5.432, 7.834, 20.653], [8.291, 2.588, 22.665], [9.438, 0.841, 22.23], [5.477, 6.086, 22.612], [6.075, 4.504, 14.837], [0.18, 4.343, 20.64], [5.607, 0.825, 18.414], [6.235, 2.654, 18.943], [6.291, 4.838, 16.84], [0.233, 2.594, 22.597], [5.252, 4.496, 18.497], [1.096, 4.318, 16.622], [4.179, 4.342, 22.234], [5.475, 9.59, 22.602], [0.419, 7.815, 14.937], [1.444, 6.097, 18.96], [2.714, 0.842, 20.835], [6.74, 6.047, 18.971], [4.179, 7.841, 22.234], [1.622, 1.504, 16.26], [4.17, 6.362, 18.394], [1.73, 0.81, 18.239], [2.71, 4.346, 20.837], [0.232, 6.092, 22.598], [0.433, 4.442, 18.549], [0.185, 0.848, 20.639], [4.18, 0.841, 22.232], [1.722, 7.883, 16.39], [6.355, 4.563, 12.79], [7.963, 0.84, 20.845], [8.402, 9.597, 17.476], [3.034, 2.593, 22.648], [3.034, 6.095, 22.653], [2.769, 5.754, 11.665], [2.094, 0.515, 12.268], [4.143, 8.914, 18.027], [0.047, 4.609, 10.125], [8.993, 3.719, 14.007], [1.744, 7.21, 11.575], [9.073, 1.241, 14.668], [6.959, 0.438, 17.022], [10.482, 0.706, 15.627], [2.672, 3.235, 15.99], [2.716, 4.431, 13.058]]}, "structure_after_r2SCAN": {"cell_angstrom": [10.5, 10.5, 28.0], "elements": "O Si Si O O Si Si O O Si O O O O O O Si Si O O O O O Si O O O O O Si O O Si Si Si O O O O O Si O Si O O Si O Si O O O O O O Si Si Si O Si O Si O O O O O Si Si Si O O O O O O O Hf O O Hf Hf O Hf O Hf O O Hf O O O Hf O O Hf O Hf O O Hf O O O O Hf O O O Hf Hf O O O Hf O Hf O Hf O O O Hf O Hf O Hf O O O Hf O O Hf O O Hf O Hf O O O Hf O O O O O O O Ga O O Ga Sn Sn", "tags": "01110110100100100000110011110000010110001101001101000110001101001101100012212112121121211212222111121122221221122221211121122112121112212211212211111111111", "positions_angstrom": [[3.617, 1.126, 7.469], [10.328, 3.039, 10.676], [7.466, 2.172, 11.096], [7.896, 0.877, 10.2], [2.63, 7.328, 5.642], [6.477, 8.543, 12.147], [2.415, 1.869, 11.525], [6.095, 4.151, 5.879], [6.673, 7.009, 12.756], [1.507, 3.139, 6.265], [9.418, 0.23, 6.096], [2.037, 8.204, 10.13], [2.141, 4.634, 6.026], [0.182, 6.115, 6.088], [6.254, 2.882, 10.249], [10.441, 2.784, 5.932], [6.279, 2.517, 6.069], [1.749, 6.162, 6.418], [7.219, 9.412, 6.948], [8.988, 1.961, 8.019], [5.129, 8.461, 11.246], [8.801, 3.104, 11.154], [2.459, 2.173, 5.368], [8.832, 9.543, 7.048], [1.457, 3.272, 14.278], [1.66, 8.282, 13.003], [6.509, 9.305, 13.544], [10.276, 9.659, 11.868], [9.32, 8.074, 6.652], [2.61, 7.685, 8.738], [4.846, 8.746, 6.409], [6.202, 2.205, 7.668], [6.778, 5.261, 6.87], [7.991, 2.227, 14.065], [9.443, 6.507, 7.024], [10.458, 1.582, 9.94], [3.887, 4.31, 14.698], [1.699, 2.822, 7.86], [9.465, 6.393, 8.655], [7.808, 2.2, 5.618], [9.336, 8.334, 11.903], [5.755, 6.03, 10.581], [3.26, 8.761, 6.185], [10.222, 7.121, 11.074], [5.09, 1.649, 5.353], [9.194, 1.832, 6.394], [2.814, 1.632, 9.968], [1.08, 9.816, 12.855], [9.324, 9.931, 8.547], [8.196, 5.638, 11.015], [3.969, 6.852, 9.051], [2.619, 8.9, 7.663], [6.53, 4.688, 8.369], [7.879, 8.668, 11.266], [6.762, 5.666, 11.793], [3.077, 2.262, 8.496], [6.088, 8.315, 7.315], [6.265, 6.781, 6.825], [9.54, 5.87, 10.168], [1.108, 2.91, 11.663], [3.602, 1.123, 5.838], [3.509, 2.74, 12.306], [8.343, 5.433, 6.525], [1.749, 6.509, 8.026], [7.302, 1.754, 12.633], [9.203, 7.767, 13.399], [5.746, 3.326, 8.746], [9.17, 0.893, 9.215], [5.178, 7.398, 9.974], [5.972, 8.356, 8.948], [3.092, 10.142, 5.335], [4.138, 3.494, 8.596], [1.2, 2.482, 18.955], [0.021, 7.666, 20.634], [0.07, 9.417, 22.588], [6.696, 2.615, 14.96], [1.436, 9.415, 21.114], [1.557, 9.283, 18.967], [7.305, 5.947, 15.044], [6.685, 2.408, 21.132], [2.405, 7.575, 18.225], [5.274, 0.663, 20.644], [10.352, 4.567, 14.966], [0.662, 9.887, 14.43], [9.276, 4.159, 22.224], [9.042, 4.429, 17.784], [8.129, 9.413, 22.654], [7.439, 7.925, 14.737], [8.616, 7.573, 18.114], [7.796, 4.158, 20.845], [0.951, 5.863, 13.923], [6.685, 5.909, 21.132], [2.872, 9.413, 22.648], [8.13, 5.912, 22.654], [1.436, 2.414, 21.111], [6.598, 9.393, 19.042], [5.554, 7.662, 18.468], [3.52, 0.844, 17.953], [6.586, 7.887, 16.623], [6.688, 9.41, 21.127], [9.709, 6.25, 15.825], [10.05, 0.08, 17.393], [5.315, 2.408, 22.604], [5.269, 4.158, 20.646], [1.435, 5.915, 21.113], [2.551, 7.665, 20.83], [8.99, 8.819, 15.665], [7.799, 7.66, 20.84], [9.275, 7.661, 22.224], [7.944, 5.958, 17.206], [3.732, 3.469, 17.421], [5.27, 7.654, 20.645], [8.129, 2.408, 22.657], [9.277, 0.662, 22.222], [5.316, 5.907, 22.604], [5.98, 4.394, 14.82], [0.019, 4.164, 20.632], [5.449, 0.636, 18.399], [6.067, 2.468, 18.921], [6.177, 4.689, 16.813], [0.072, 2.414, 22.589], [5.136, 4.326, 18.481], [0.987, 4.154, 16.619], [4.018, 4.162, 22.226], [5.314, 9.411, 22.595], [0.357, 7.691, 14.942], [1.314, 5.923, 18.947], [2.553, 0.663, 20.828], [6.62, 5.867, 18.953], [4.018, 7.661, 22.226], [1.487, 1.356, 16.248], [4.054, 6.194, 18.413], [1.589, 0.645, 18.232], [2.549, 4.167, 20.83], [0.071, 5.912, 22.59], [0.311, 4.269, 18.556], [0.024, 0.668, 20.632], [4.019, 0.661, 22.224], [1.641, 7.722, 16.403], [6.323, 4.501, 12.765], [7.802, 0.661, 20.837], [8.274, 9.442, 17.503], [2.872, 2.414, 22.64], [2.872, 5.916, 22.645], [2.755, 5.7, 11.694], [2.034, 0.465, 12.267], [4.036, 8.757, 18.028], [0.005, 4.57, 10.112], [8.915, 3.593, 14.029], [1.736, 7.157, 11.565], [8.963, 1.095, 14.636], [6.831, 0.269, 17.023], [10.344, 0.558, 15.63], [2.555, 3.063, 15.981], [2.628, 4.372, 13.085]]}, "run_times": ["melt and quench of 2 cells with the learned potential PET-MAD, 64 runs (155 atoms): 1,915 to 4,981 s each on 4 vCPUs (AMD EPYC, Intel Xeon).", "r²SCAN relaxation, 128 runs (155 atoms): 108 to 999 s each on 16 vCPUs (AMD EPYC, Intel Xeon).", "HSE06 single point, 4 runs (155 atoms): 549 to 798 s each on 16 vCPUs (AMD EPYC, Intel Xeon)."]}